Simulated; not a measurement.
{"formula": "Cd3BeO4", "space_group": "Pmn2_1", "property": "Seebeck coefficient against doping and temperature", "of": {"carriers": "holes"}, "method": {"name": "Boltzmann equation at a constant relaxation time, on HSE06's bands with spin–orbit coupling, as our own script fitted them to its levels and r²SCAN's", "program": "The DFT code and BoltzTraP2 26.3.1", "known_error": "In our tests on 16 doped crystals with gaps under 1 eV in r²SCAN, it missed 66 measured coefficients by 20 μV/K in the median, and nine in ten by under 70."}, "notes": ["BoltzTraP2 interpolated the bands from 95 k-points that symmetry leaves distinct, and misses further points near the edges by about 2 meV.", "Each mass is that of one parabolic band with as many holes and the same conductivity or Seebeck coefficient.", "The values without an axis are for grains of all orientations side by side.", "While one sign of carrier conducts, the coefficient depends on how the relaxation time changes with energy, and not on its length. The second set of values has scattering in proportion to the density of states, which in doped crystals missed measurements by more, nearly always falling short, and sometimes had the wrong sign.", "Doping only moves the Fermi level in the static crystal's bands, which is crude at 10²¹ per cm³. Phonon drag and polarons are left out, and whether the crystal can be so doped or so heated isn't calculated.", "The remaining notes are on the crystal's structure and ground state.", "The gap of an oxide of Zn, Cd, In or tetravalent Sn in r²SCAN is often half the real one."], "caution": "Some of these results are doubtful; see the notes after them.", "structure": {"cell": {"a": 6.666, "b": 5.839, "c": 5.415}, "sites": [["Cd", "2a", 0, 0.1474, 0], ["Cd", "4b", 0.2449, 0.3259, 0.4961], ["Be", "2a", 0, 0.8228, 0.4931], ["O", "2a", 0, 0.0914, 0.5959], ["O", "2a", 0, 0.818, 0.1909], ["O", "4b", 0.2081, 0.6884, 0.5922]], "relaxed_in": "r²SCAN", "starting_structure": "a calculated one from the Alexandria database"}, "values": {"net_doping_per_cm3": [1e+18, 1e+19, 1e+20, 1e+21], "seebeck_coefficient_microvolt_per_K": {"300 K": [556, 361, 191, 111], "600 K": [726, 529, 338, 181], "900 K": [806, 608, 411, 227]}, "seebeck_coefficient_with_scattering_by_density_of_states_microvolt_per_K": {"300 K": [464, 269, 92, 17], "600 K": [594, 396, 205, 60], "900 K": [680, 482, 287, 114]}, "seebeck_coefficient_by_axis_microvolt_per_K": {"a": {"300 K": [525, 329, 156, 114], "600 K": [698, 501, 313, 170], "900 K": [786, 587, 392, 212]}, "b": {"300 K": [601, 405, 226, 106], "600 K": [745, 547, 353, 184], "900 K": [816, 618, 421, 234]}, "c": {"300 K": [600, 405, 230, 116], "600 K": [754, 557, 363, 192], "900 K": [824, 626, 429, 240]}}, "conductivity_over_relaxation_time_1e18_per_ohm_m_s": {"300 K": [0.018, 0.18, 1.5, 11], "600 K": [0.011, 0.11, 1.1, 9.1], "900 K": [0.0082, 0.082, 0.81, 7.3]}, "conductivity_over_relaxation_time_by_axis_1e18_per_ohm_m_s": {"a": {"300 K": [0.032, 0.31, 2.4, 12], "600 K": [0.015, 0.15, 1.4, 11], "900 K": [0.0099, 0.099, 0.97, 8.4]}, "b": {"300 K": [0.014, 0.14, 1.4, 11], "600 K": [0.011, 0.11, 1.1, 9.6], "900 K": [0.0085, 0.085, 0.84, 7.8]}, "c": {"300 K": [0.0091, 0.091, 0.89, 8.2], "600 K": [0.0077, 0.077, 0.76, 7.0], "900 K": [0.0062, 0.062, 0.61, 5.8]}}, "fermi_level_below_the_valence_band_top_eV": {"300 K": [-0.1, -0.04, 0.03, 0.13], "600 K": [-0.29, -0.17, -0.05, 0.09], "900 K": [-0.52, -0.34, -0.16, 0.03]}, "conductivity_mass_in_electron_masses": {"300 K": [1.5, 1.6, 1.8, 2.7], "600 K": [2.5, 2.5, 2.6, 3.1], "900 K": [3.4, 3.4, 3.5, 3.9]}, "seebeck_mass_in_electron_masses": {"300 K": [1.6, 1.7, 1.9, 4.1], "600 K": [3.0, 3.0, 3.2, 4.1], "900 K": [3.7, 3.8, 3.8, 4.0]}, "highest_power_factor_over_relaxation_time_1e10_W_per_m_K2_s": {"300 K": 13, "600 K": 30, "900 K": 38}, "doping_at_that_power_factor_per_cm3": {"300 K": 1e+21, "600 K": 1e+21, "900 K": 1e+21}, "seebeck_coefficient_at_that_power_factor_microvolt_per_K": {"300 K": 111, "600 K": 181, "900 K": 227}, "gap_of_these_bands_eV": 1.84}, "ground_state": {"method": "r²SCAN", "program": "dft", "energy_above_hull_meV_per_atom": 107, "magnetic_order": "none"}, "notes_on_the_results": {"notes": ["The bands are r²SCAN's, corrected by a fit to HSE06's own levels at 38 k-points. Near the edges the fit misses a point that is left out of it by about 3 meV, on average.", "The bands have a gap of 1.84 eV, against a gap of 0.86 eV in r²SCAN with spin–orbit coupling.", "Within 0.3 eV of their top, the valence bands have maxima at Γ (one valley), at Γ (one valley, shared by 2 bands, 0.11 eV lower), at Γ (one valley, in one spin–orbit branch, 0.20 eV lower) and at a point near k = (0.5, 0.22, 0) (2 valleys, in one spin–orbit branch, 0.27 eV lower). Here k is in the reciprocal axes of the conventional cell. Valleys with a barrier of under 15 meV between them count as one. Where the coupling parts the spins, a valley that is named for a point may lie beside it.", "The highest power factor is sought among the dopings of 10¹⁷ to 10²¹ per cm³ that give the coefficient the carriers' own sign, and leave the Fermi level within 0.5 eV of the gap. At 300, 600 and 900 K it is still rising at one of those limits."]}, "run_times": {"this_property": ["r²SCAN+SOC single point with band energies, 4 runs (16 atoms, 96 k-points): from 17 s (bands at 8 k-points) to 32 s (bands at 45 k-points) on 16 vCPUs (AMD EPYC), summing to 1.7 min.", "Gaussian-process model of a hybrid's correction to the bands, 3 runs: 1 to 2 s each on 4 vCPUs (AMD EPYC), summing to 4 s.", "HSE06+SOC single point with band energies, 4 runs (16 atoms, 3×3×3 k-mesh, light settings): from 70 s (bands at 6 k-points) to 1.8 min (bands at 9 k-points) on 32 vCPUs (AMD EPYC), summing to 5.8 min.", "BoltzTraP2, band interpolation and Boltzmann transport (16 atoms, 22 bands, 95 irreducible k-points): 6 s on 4 vCPUs (AMD EPYC).", "BoltzTraP2, band interpolation and search for valleys (16 atoms, 22 bands, 95 irreducible k-points): 3 s on 4 vCPUs (AMD EPYC).", "Together these used 3.6 vCPU-hours."]}}